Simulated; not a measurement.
{"formula": "Ca2Mn2P2N", "space_group": "C2/m", "property": "electric field gradients and quadrupole couplings", "method": {"name": "r²SCAN", "program": "dft", "known_error": "In our tests on 74 crystals, none a known magnet or with a U, 83 quadrupole couplings lay typically 10% from the measured ones, but small ones can be far off, and in four salts with nearly degenerate d orbitals Fe's Mössbauer splittings were mostly 1.6 to 3 times too large."}, "notes": ["The gradients are for atoms at rest. Vzz is the tensor's principal value of largest size. A coupling is the size of eQVzz/h, for the isotope's tabulated quadrupole moment Q (Stone, IAEA, INDC(NDS)-0833, 2021).", "The gradients are those of the magnetic state, whose order, uneven filling of the orbitals or slight distortion can give a site a gradient or an asymmetry that the structure's symmetry forbids. Where it makes a site's atoms differ, the largest is given. An NQR line leaves out the hyperfine field of that order, which would split it.", "The remaining notes are on the crystal's structure and ground state.", "r²SCAN can give a metal moments that are too large, or that the real one lacks, and can choose the wrong order."], "caution": "Some of these results are doubtful; see the notes after them.", "structure": {"cell": {"a": 11.192, "b": 3.704, "c": 6.81, "beta": 122.34}, "sites": [["Ca", "4i", 0.4434, 0, 0.7042], ["Mn", "4i", 0.1859, 0, 0.0707], ["P", "4i", 0.1802, 0, 0.7128], ["N", "2a", 0, 0, 0]], "relaxed_in": "r²SCAN", "starting_structure": "a guess, made by putting other elements into a known structure and scaling its cell"}, "values": {"sites": {"Ca": {"Vzz_1e21_V_per_m2": 1.41, "asymmetry": 0.54, "isotope": "43Ca", "quadrupole_coupling_size_MHz": 1.39, "highest_NQR_line_MHz": 0.288}, "Mn": {"Vzz_1e21_V_per_m2": -4.8, "asymmetry": 0.71, "Vzz_axis": "along a (towards a neighbouring N)", "isotope": "55Mn", "quadrupole_coupling_size_MHz": 38.3, "highest_NQR_line_MHz": 10.6}, "P": {"Vzz_1e21_V_per_m2": -1.76, "asymmetry": 0.47}, "N": {"Vzz_1e21_V_per_m2": -1.27, "asymmetry": 0.45, "isotope": "14N", "quadrupole_coupling_size_MHz": 0.626, "highest_NQR_line_MHz": 0.54}}}, "ground_state": {"method": "r²SCAN", "program": "dft", "energy_above_hull_meV_per_atom": 3, "magnetic_order": "antiferromagnetic"}, "notes_on_the_results": {"notes": ["By Löwdin's projections, Mn's d orbitals hold 5.63 electrons, and dxy + dx²−y² − (dxz + dyz)/2 − dz² is +0.05, with z along the axis of Vzz. These counts move charge from anions to cations, so they compare only between sites with like neighbours, and to about 0.03 electron. A positive imbalance makes Vzz more positive, but uneven p orbitals, which aren't counted, often outweigh it.", "At Ca, P and N, a coarser mesh of k-points may change the gradient by up to a quarter, or by 0.04 × 10²¹ V/m² where it is small."]}, "run_times": {"this_property": ["r²SCAN single point with electric field gradients, 2 runs (14 atoms, spin-polarised): 66 s (432 k-points) and 1.7 min (864 k-points) on 16 vCPUs (AMD EPYC).", "r²SCAN single point (14 atoms, 432 k-points, spin-polarised): 79 s on 16 vCPUs (AMD EPYC).", "Together these used 66 vCPU-minutes."]}}